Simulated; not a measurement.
{"formula": "Mg3CrN4", "space_group": "Pmn2_1", "property": "refractive index and optical absorption", "method": {"name": "r²SCAN by independent particles, moved to HSE06's gap, without excitons, local fields, phonons or spin–orbit coupling", "program": "dft", "known_error": "In our tests on 54 crystals with direct gaps over 1.2 eV, it missed the refractive index measured below the gap by 3% on average, while Abbe numbers were about a quarter too high, and absorption near the edge was often only half the measured."}, "notes": ["The onsets share the error of HSE06's gap. In our tests on eight compounds of Cr, Fe, Co or Ni without moments, HSE06's gap was always wider than the measured one, by 0.5 to 2.3 eV, about as much as it lay above plain r²SCAN's.", "Coordinates of k are in the reciprocal axes of the conventional cell.", "The remaining notes are on the crystal's structure and ground state.", "The gap in r²SCAN is typically 20 to 30% too narrow, by our tests."], "structure": {"cell": {"a": 6.556, "b": 5.678, "c": 5.147}, "sites": [["Mg", "2a", 0, 0.1525, 0], ["Mg", "4b", 0.247, 0.3282, 0.4983], ["Cr", "2a", 0, 0.8259, 0.4885], ["N", "2a", 0, 0.1176, 0.5916], ["N", "2a", 0, 0.8214, 0.1561], ["N", "4b", 0.2215, 0.6821, 0.5934]], "relaxed_in": "r²SCAN", "starting_structure": "a calculated one from the Alexandria database"}, "values": {"refractive_index_at_long_wavelengths": 2.42, "electronic_permittivity": 5.85, "refractive_index_at_589_nm": 2.61, "refractive_index_at_589_nm_by_polarisation": {"along a": 2.63, "along b": 2.6, "along c": 2.61}, "birefringence_at_long_wavelengths": 0.018, "birefringence_at_589_nm": 0.03, "abbe_number": 8.1, "onset_of_direct_absorption_at_1_per_μm_eV": 3.06, "onset_above_band_gap_eV": 0.15, "onset_of_direct_absorption_at_10_per_μm_eV": 3.13, "direct_absorption_at_589_nm_per_μm": 0, "efficiency_of_an_ideal_solar_cell_0.5_μm_thick_by_direct_absorption_percent": 3.6}, "ground_state": {"method": "r²SCAN", "program": "dft", "energy_above_hull_meV_per_atom": 0, "magnetic_order": "none"}, "notes_on_the_results": {"notes": ["Every transition is moved up by 0.89 eV, which makes the least direct gap 3.06 eV, as in HSE06. The band gap in HSE06 is 2.91 eV, and without phonons nothing is absorbed between the two.", "The transition across r²SCAN's least direct gap, at the zone-boundary point k = (0.5, 0, 0.5), is weak: its Kane energy 2|p|²/m is 0.51 eV, as a mean over polarisations (0.73 along a, 0.16 along b and 0.63 along c). Several states lie at each end, and the Kane energy is summed over those at one end. The first transition at that point whose mean Kane energy is 1 eV or more lies 2.43 eV higher. But absorption is strong just above that gap, so the transition across the least direct gap doesn't describe the edge.", "The polarisations' onsets lie close together: their spread, from where one reaches 1 per μm to where all do, is 0.01 eV.", "Up to 10 eV, the mean ε₂, smoothed, has peaks of 6.9 at 3.6 eV, 7.8 at 5.8 eV and 8.9 at 6.7 eV.", "Sunlight (AM1.5G) offers 2.4 mA/cm² above the band gap of 2.91 eV, of which a film 500 nm thick on a mirror, with no reflection at its front, absorbs 1.5 by direct transitions. With only the radiative loss of a perfect absorber with that gap, a film's efficiency would be 3.6%."]}, "run_times": {"this_property": ["HSE06 single point with band energies (16 atoms, 54 k-points, bands at 8 k-points): 28 s on 16 vCPUs (AMD EPYC).", "r²SCAN single point with independent-particle optics, 2 runs (16 atoms, 96 k-points): 22 s (1 k-point for the optics, 33 empty bands) and 5.0 min (54 empty bands) on 4 vCPUs (AMD EPYC).", "Together these used 29 vCPU-minutes."]}}